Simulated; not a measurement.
{"material": "P6₃/mmc Nb₂AlC(0001) on I4₁/amd Mo₂N(100)", "family": "joints between two conductors", "design": {"substrate": "Mo2N", "film": "Nb2AlC", "fit": 1}, "method": "One abrupt interface between two stoichiometric slabs in vacuum, at 0 K, with the film strained to the substrate. Indices are on the axes of each space group's standard setting. Each crystal was relaxed beforehand in r²SCAN+rVV10 in VASP. The learned potential PET-MAD ranked its faces and endings, and with D3 chose the arrangement, and but for magnetic metals and some other magnets set the film's thinning and inner displacements and each slab's far face, which DFT holds as they are. r²SCAN+rVV10 in our DFT code (PAW, 480 eV, dipole correction) relaxed up to 6 Å on each side of the interface, and the same atoms of each slab alone, for up to three pairs of endings. The values are those of the pair with the highest work of separation less the cost of its two cuts, which is the potential's less what the bare slabs gain in DFT.", "check_against_measurements": {"summary": "The works were compared with published values for 30 pairs. The 6 pairs of solid elements, whose values rest on estimated surface energies, were 0.27 J/m² off (root mean square), but the 24 of a metal on a carbide, nitride or boride, mostly measured as liquid drops and then raised by 28% (the median by which the solid metals' calculated surface energies exceed their liquids' measured surface tensions), were 1.3 J/m² too high on average, and their differences hardly beat predicting none (1.15 against 1.26 J/m²). The work functions of 41 faces, nearly all of elements, were 0.31 eV off, and 0.11 eV too low on average. Works between other compounds, and the distance, are unchecked. About a fifth of the library was added after this comparison: most of its magnets, ordered alloys and semimetals, every crystal of over 24 atoms, and those with Pr, Nd or a noble gas.", "properties": {"work of separation": {"bar": "missed, with an error in a change of 1.18 J/m², against a bar of 0.45 and 1.44 for predicting no change", "least_change_taken_as_resolved": "1.45 J/m²"}, "contact potential": {"bar": "missed, with an error in a change of 0.41 eV, against a bar of 0.30 and 0.82 for predicting no change", "least_change_taken_as_resolved": "0.45 eV"}}}, "warnings": ["Nothing tests how far the two crystals would react in time, or whether this interface could be grown. Other faces, endings or oxygen contents can give very different values."], "caution": "Some of these results are doubtful; see the notes after them.", "substrate": {"formula": "Mo2N", "space_group": "I4_1/amd", "lattice_lengths_A": [4.255, 4.255, 7.913], "face": "(100)", "cells_in_the_ending": 1, "outer_planes_before_relaxing": "Mo₄N₂, Mo₄N₂ at 2.1 Å", "on_the_relaxed_bare_face": "each element's outermost atom lies at a depth of 0.0 Å for N and 0.3 Å for Mo", "bare_work_function_eV": 4.04}, "film": {"formula": "Nb2AlC", "space_group": "P6_3/mmc", "lattice_lengths_A": [3.097, 3.097, 13.922], "face": "(0001)", "cells_in_the_ending": 1, "outer_planes_before_relaxing": "Nb, C at 1.3 Å, Nb at 2.5 Å", "on_the_relaxed_bare_face": "each element's outermost atom lies at a depth of 0.0 Å for Nb, 1.2 Å for C and 4.7 Å for Al", "note": "The lattice lengths are the unstrained crystal's, and the bare levels the strained film's.", "bare_work_function_eV": 4.79}, "fit": "12 cells of Nb₂AlC(0001) on 3 of Mo₂N(100), with [11-20] along [011], in 101.0 Å² and 204 atoms; the film is strained by +4.8% and −3.3% in the plane and −0.5% along its normal", "values": {"work_of_separation_J_per_m2": 4.65, "shortest_distance_across_A": 2.09, "contact_potential_eV": 0.75}, "standard_errors": {}, "definitions": {"work_of_separation_J_per_m2": "The energy to part the interface into two relaxed slabs, with the film still strained.", "shortest_distance_across_A": "The shortest distance between an atom of the substrate and one of the film.", "contact_potential_eV": "The film's work function less the substrate's, on the bare faces that join."}, "search": ["the learned potential PET-MAD, with D3's dispersion, relaxed 32 placings of 2 pairs of endings, and has a work of separation of 4.83 J/m² for this one", "Mo₂N ends, before relaxing and in one cell of its face, in Mo₄N₂, Mo₄N₂ at 2.1 Å", "Nb₂AlC ends, before relaxing and in one cell of its face, in Nb, C at 1.3 Å, Nb at 2.5 Å"], "other_endings": ["in the same DFT with Nb₂AlC ending in Al, Nb at 2.2 Å, which ranks 1.35 J/m² behind: contact potential +0.29 eV and work of separation 3.33 J/m², with a bare work function of 4.33 eV for Nb₂AlC and Al–N nearest across (its joined cell's furthest atom, of Al, moved 1.76 Å; less sure, for a rearranged joined cell)"], "bonding": "shortest distance across 2.09 Å (Nb–N, the film's atom first); contacts within 1.17 times their covalent radii and 0.7 Å of both atoms' shortest: Nb–N 10.9 per nm² at 2.09–2.34 Å, Nb–Mo 17.8 per nm² at 2.59–3.46 Å", "structure": {"cell_A": [[4.255, 7.913, 0.0], [-8.51, 7.913, 0.0], [0.0, 0.0, 38.4]], "symbols": "Mo Mo Mo Mo N N Mo Mo Mo Mo N N Mo Mo Mo Mo N N Mo Mo Mo Mo N N Mo Mo Mo Mo N N Mo Mo Mo Mo N N Mo Mo Mo Mo N N Mo Mo Mo Mo N N Mo Mo Mo Mo N N Mo Mo Mo Mo N N Mo Mo Mo Mo N N Mo Mo Mo Mo N N Mo Mo Mo Mo N N Mo Mo Mo Mo N N Mo Mo Mo Mo N N Mo Mo Mo Mo N N Mo Mo Mo Mo N N Mo Mo Mo Mo N N Al Nb C Nb Al Nb C Nb Al Nb C Nb Al Nb C Nb Al Nb C Nb Al Nb C Nb Al Nb C Nb Al Nb C Nb Al Nb C Nb Al Nb C Nb Al Nb C Nb Al Nb C Nb Al Nb C Nb Al Nb C Nb Al Nb C Nb Al Nb C Nb Al Nb C Nb Al Nb C Nb Al Nb C Nb Al Nb C Nb Al Nb C Nb Al Nb C Nb Al Nb C Nb Al Nb C Nb", "substrate_atoms": 108, "positions_from_the_learned_potential_A": [[-6.38, 5.97, 7.1], [-4.26, 7.86, 7.1], [0.0, 11.7, 7.2], [-2.13, 10.05, 7.2], [-4.26, 13.68, 6.8], [-2.13, 8.07, 6.8], [0.0, 9.66, 9.2], [-2.13, 12.09, 9.19], [-6.38, 7.83, 9.05], [-4.26, 13.92, 9.06], [-2.13, 9.96, 9.19], [-4.26, 11.8, 9.19], [-2.13, 13.72, 11.3], [-4.25, 8.04, 11.3], [0.0, 11.77, 11.29], [-2.13, 9.99, 11.29], [-4.26, 13.87, 11.2], [-2.13, 7.89, 11.2], [0.0, 9.71, 13.33], [-2.13, 12.01, 13.31], [-6.42, 7.81, 13.38], [-4.26, 13.93, 13.34], [-2.14, 9.9, 13.41], [-4.25, 11.83, 13.4], [-2.1, 13.62, 15.54], [-4.31, 8.1, 15.52], [0.06, 11.74, 15.5], [-2.12, 9.97, 15.49], [-4.22, 13.83, 15.47], [-2.18, 7.86, 15.45], [0.19, 9.57, 17.62], [-1.84, 11.44, 17.63], [-6.47, 7.73, 17.66], [-4.0, 13.45, 17.54], [-1.61, 9.46, 18.79], [-3.57, 11.82, 18.73], [2.13, 5.97, 7.1], [-4.26, 15.78, 7.1], [-4.25, 11.7, 7.2], [-6.38, 10.05, 7.2], [-0.0, 5.77, 6.8], [-6.38, 8.07, 6.8], [-4.25, 9.66, 9.2], [2.13, 4.18, 9.19], [2.13, 7.83, 9.05], [-0.0, 6.0, 9.06], [-6.38, 9.96, 9.19], [0.0, 3.88, 9.19], [2.13, 5.81, 11.3], [0.0, 0.13, 11.3], [-4.25, 11.77, 11.29], [-6.38, 9.99, 11.29], [-0.01, 5.95, 11.2], [-6.38, 7.89, 11.2], [-4.26, 9.71, 13.34], [2.13, 4.12, 13.36], [2.15, 7.82, 13.38], [0.01, 6.03, 13.38], [-6.4, 9.93, 13.42], [0.0, 3.92, 13.42], [2.16, 5.8, 15.54], [0.02, 0.12, 15.42], [-4.27, 11.73, 15.48], [-6.41, 9.97, 15.53], [-0.01, 6.02, 15.54], [-6.4, 7.83, 15.52], [-4.49, 10.11, 17.56], [1.97, 4.11, 17.52], [2.58, 7.62, 17.71], [-0.02, 6.41, 17.65], [-6.48, 9.85, 17.72], [-0.08, 4.27, 17.72], [-2.13, 5.97, 7.1], [-0.0, 7.86, 7.1], [0.0, 3.79, 7.2], [-2.13, 2.14, 7.2], [-4.26, 5.77, 6.8], [2.13, 8.07, 6.8], [0.0, 1.75, 9.2], [-2.13, 4.18, 9.19], [-2.12, 7.83, 9.05], [-4.26, 6.0, 9.06], [-2.13, 2.04, 9.19], [0.0, 11.8, 9.19], [-2.13, 5.81, 11.3], [0.0, 8.04, 11.3], [0.0, 3.86, 11.29], [-2.13, 2.08, 11.29], [-4.26, 5.95, 11.2], [2.13, 7.89, 11.2], [-0.01, 1.81, 13.38], [-2.12, 4.12, 13.37], [-2.14, 7.8, 13.36], [-4.25, 6.0, 13.37], [-2.13, 2.01, 13.43], [0.01, 11.82, 13.44], [-2.15, 5.77, 15.55], [-0.01, 8.1, 15.45], [-0.03, 3.94, 15.52], [-2.08, 2.07, 15.55], [-4.26, 5.98, 15.5], [2.13, 7.89, 15.52], [0.02, 2.06, 17.48], [-2.13, 3.97, 17.57], [-2.37, 8.17, 17.48], [-4.4, 5.68, 17.55], [2.23, 9.75, 17.75], [0.1, 11.72, 18.5], [-3.22, 6.62, 31.6], [-3.08, 4.83, 29.39], [-1.54, 5.71, 28.16], [-3.18, 6.58, 26.92], [-3.04, 4.81, 24.7], [-3.18, 6.6, 22.48], [-1.51, 5.7, 21.26], [-3.1, 4.85, 20.09], [-5.0, 9.25, 31.6], [-4.86, 7.47, 29.39], [-3.31, 8.34, 28.16], [-4.96, 9.22, 26.92], [-4.82, 7.45, 24.7], [-4.96, 9.21, 22.45], [-3.28, 8.34, 21.27], [-4.79, 7.48, 19.91], [1.74, 3.98, 31.6], [-6.63, 10.11, 29.39], [-5.08, 10.98, 28.16], [1.78, 3.94, 26.92], [-6.59, 10.09, 24.7], [1.77, 3.91, 22.42], [-5.1, 10.96, 21.22], [-6.59, 10.0, 19.88], [-0.03, 6.62, 31.6], [0.11, 4.83, 29.39], [1.65, 5.71, 28.16], [0.01, 6.58, 26.92], [0.15, 4.81, 24.7], [0.01, 6.56, 22.48], [1.61, 5.66, 21.21], [0.08, 4.75, 19.89], [-0.39, 11.89, 31.6], [-0.25, 10.11, 29.39], [-2.96, 3.07, 28.16], [-0.35, 11.86, 26.92], [-0.21, 10.09, 24.7], [-0.36, 11.91, 22.53], [-2.91, 3.09, 21.32], [-0.28, 10.23, 20.2], [-6.42, 6.62, 31.6], [-2.02, 12.75, 29.39], [-4.73, 5.71, 28.16], [-6.38, 6.58, 26.92], [-1.98, 12.72, 24.7], [-6.38, 6.61, 22.46], [-4.74, 5.76, 21.27], [-2.07, 12.89, 20.01], [0.32, 1.34, 31.6], [-3.79, 15.39, 29.39], [-6.5, 8.34, 28.16], [0.36, 1.31, 26.92], [-8.01, 7.45, 24.7], [0.36, 1.29, 22.44], [-6.51, 8.33, 21.22], [-3.86, 15.37, 19.93], [-1.45, 3.98, 31.6], [-1.31, 2.2, 29.39], [0.23, 3.07, 28.16], [-1.41, 3.94, 26.92], [-1.27, 2.17, 24.7], [-1.37, 3.94, 22.47], [0.21, 3.01, 21.17], [-1.38, 2.09, 19.96], [-1.81, 9.25, 31.6], [-1.67, 7.47, 29.39], [-0.12, 8.34, 28.16], [-1.77, 9.22, 26.92], [-1.63, 7.45, 24.7], [-1.78, 9.25, 22.53], [-0.14, 8.38, 21.32], [-1.58, 7.5, 20.02], [-3.58, 11.89, 31.6], [-3.44, 10.11, 29.39], [-1.89, 10.98, 28.16], [-3.54, 11.86, 26.92], [-3.4, 10.09, 24.7], [-3.56, 11.87, 22.49], [-1.93, 11.07, 21.32], [-3.36, 10.1, 20.06], [3.16, 6.62, 31.6], [-5.21, 12.75, 29.39], [-3.67, 13.62, 28.16], [3.2, 6.58, 26.92], [-5.17, 12.72, 24.7], [3.19, 6.55, 22.45], [-3.7, 13.62, 21.25], [-5.21, 12.7, 19.96], [1.39, 9.25, 31.6], [1.53, 7.47, 29.39], [3.07, 8.34, 28.16], [1.43, 9.22, 26.92], [1.57, 7.45, 24.7], [1.43, 9.23, 22.51], [3.04, 8.32, 21.27], [1.43, 7.44, 20.06]], "relaxed_positions_A": [[-6.38, 5.97, 7.1], [-4.26, 7.86, 7.1], [0.0, 11.7, 7.2], [-2.13, 10.05, 7.2], [-4.26, 13.68, 6.8], [-2.13, 8.07, 6.8], [0.0, 9.66, 9.2], [-2.13, 12.09, 9.19], [-6.38, 7.83, 9.05], [-4.26, 13.92, 9.06], [-2.13, 9.96, 9.19], [-4.26, 11.8, 9.19], [-2.13, 13.72, 11.3], [-4.25, 8.04, 11.3], [0.0, 11.77, 11.29], [-2.13, 9.99, 11.29], [-4.26, 13.87, 11.2], [-2.13, 7.89, 11.2], [-0.0, 9.73, 13.36], [-2.14, 11.97, 13.36], [-6.41, 7.78, 13.39], [-4.24, 13.92, 13.35], [-2.13, 9.87, 13.4], [-4.26, 11.84, 13.41], [-2.1, 13.65, 15.51], [-4.31, 8.08, 15.47], [0.05, 11.75, 15.5], [-2.12, 9.98, 15.5], [-4.24, 13.82, 15.48], [-2.19, 7.87, 15.48], [0.16, 9.61, 17.63], [-1.84, 11.44, 17.65], [-6.44, 7.71, 17.67], [-3.98, 13.52, 17.55], [-1.61, 9.48, 18.79], [-3.57, 11.84, 18.71], [2.13, 5.97, 7.1], [-4.26, 15.78, 7.1], [-4.25, 11.7, 7.2], [-6.38, 10.05, 7.2], [-0.0, 5.77, 6.8], [-6.38, 8.07, 6.8], [-4.25, 9.66, 9.2], [2.13, 4.18, 9.19], [2.13, 7.83, 9.05], [-0.0, 6.0, 9.06], [-6.38, 9.96, 9.19], [0.0, 3.88, 9.19], [2.13, 5.81, 11.3], [0.0, 0.13, 11.3], [-4.25, 11.77, 11.29], [-6.38, 9.99, 11.29], [-0.01, 5.95, 11.2], [-6.38, 7.89, 11.2], [-4.26, 9.74, 13.37], [2.12, 4.07, 13.4], [2.14, 7.83, 13.38], [0.02, 6.02, 13.4], [-6.39, 9.88, 13.42], [-0.0, 3.92, 13.41], [2.15, 5.82, 15.55], [-0.0, 0.1, 15.43], [-4.26, 11.73, 15.5], [-6.42, 9.97, 15.54], [-0.02, 6.02, 15.57], [-6.41, 7.85, 15.53], [-4.48, 10.04, 17.59], [1.98, 4.13, 17.57], [2.54, 7.6, 17.73], [-0.06, 6.41, 17.71], [-6.47, 9.88, 17.71], [-0.03, 4.29, 17.71], [-2.13, 5.97, 7.1], [-0.0, 7.86, 7.1], [0.0, 3.79, 7.2], [-2.13, 2.14, 7.2], [-4.26, 5.77, 6.8], [2.13, 8.07, 6.8], [0.0, 1.75, 9.2], [-2.13, 4.18, 9.19], [-2.12, 7.83, 9.05], [-4.26, 6.0, 9.06], [-2.13, 2.04, 9.19], [0.0, 11.8, 9.19], [-2.13, 5.81, 11.3], [0.0, 8.04, 11.3], [0.0, 3.86, 11.29], [-2.13, 2.08, 11.29], [-4.26, 5.95, 11.2], [2.13, 7.89, 11.2], [0.0, 1.84, 13.4], [-2.12, 4.09, 13.42], [-2.17, 7.79, 13.38], [-4.27, 6.0, 13.36], [-2.13, 2.0, 13.42], [0.0, 11.83, 13.44], [-2.14, 5.78, 15.57], [0.01, 8.1, 15.46], [-0.02, 3.95, 15.5], [-2.05, 2.1, 15.57], [-4.26, 5.95, 15.51], [2.13, 7.91, 15.51], [0.02, 1.98, 17.48], [-2.1, 4.0, 17.6], [-2.41, 8.14, 17.51], [-4.41, 5.71, 17.56], [2.22, 9.77, 17.74], [0.14, 11.72, 18.48], [-3.18, 6.64, 31.64], [-3.04, 4.85, 29.43], [-1.5, 5.73, 28.2], [-3.14, 6.6, 26.96], [-3.0, 4.83, 24.74], [-3.15, 6.63, 22.5], [-1.49, 5.74, 21.25], [-3.07, 4.86, 20.08], [-4.96, 9.27, 31.64], [-4.82, 7.49, 29.43], [-3.27, 8.36, 28.2], [-4.92, 9.24, 26.96], [-4.78, 7.47, 24.74], [-4.95, 9.24, 22.48], [-3.27, 8.38, 21.29], [-4.77, 7.51, 19.92], [1.78, 4.0, 31.64], [-6.59, 10.13, 29.43], [-5.04, 11.0, 28.2], [1.82, 3.96, 26.96], [-6.55, 10.1, 24.74], [1.79, 3.94, 22.44], [-5.1, 11.0, 21.23], [-6.57, 10.03, 19.9], [0.01, 6.64, 31.64], [0.15, 4.85, 29.43], [1.69, 5.73, 28.2], [0.05, 6.6, 26.96], [0.19, 4.83, 24.74], [0.03, 6.59, 22.51], [1.63, 5.71, 21.22], [0.09, 4.8, 19.91], [-0.35, 11.91, 31.64], [-0.21, 10.13, 29.43], [-2.92, 3.09, 28.2], [-0.31, 11.88, 26.96], [-0.17, 10.1, 24.74], [-0.34, 11.96, 22.56], [-2.9, 3.13, 21.33], [-0.29, 10.26, 20.21], [-6.37, 6.64, 31.64], [-1.98, 12.77, 29.43], [-4.69, 5.73, 28.2], [-6.34, 6.6, 26.96], [-1.94, 12.74, 24.74], [-6.37, 6.65, 22.49], [-4.72, 5.8, 21.27], [-2.07, 12.89, 20.01], [0.36, 1.36, 31.64], [-3.75, 15.4, 29.43], [-6.46, 8.36, 28.2], [0.4, 1.33, 26.96], [-7.97, 7.47, 24.74], [0.37, 1.33, 22.45], [-6.49, 8.37, 21.23], [-3.85, 15.4, 19.94], [-1.41, 4.0, 31.64], [-1.27, 2.22, 29.43], [0.28, 3.09, 28.2], [-1.37, 3.96, 26.96], [-1.23, 2.19, 24.74], [-1.36, 3.97, 22.49], [0.23, 3.04, 21.17], [-1.37, 2.13, 19.97], [-1.76, 9.27, 31.64], [-1.62, 7.49, 29.43], [-0.08, 8.36, 28.2], [-1.73, 9.24, 26.96], [-1.58, 7.47, 24.74], [-1.76, 9.28, 22.57], [-0.13, 8.41, 21.36], [-1.57, 7.55, 20.05], [-3.54, 11.91, 31.64], [-3.4, 10.13, 29.43], [-1.85, 11.0, 28.2], [-3.5, 11.88, 26.96], [-3.36, 10.1, 24.74], [-3.56, 11.91, 22.52], [-1.92, 11.11, 21.36], [-3.35, 10.16, 20.07], [3.2, 6.64, 31.64], [-5.17, 12.77, 29.43], [-3.63, 13.64, 28.2], [3.24, 6.6, 26.96], [-5.13, 12.74, 24.74], [3.19, 6.59, 22.48], [-3.68, 13.67, 21.26], [-5.2, 12.75, 19.94], [1.43, 9.27, 31.64], [1.57, 7.49, 29.43], [3.11, 8.36, 28.2], [1.47, 9.24, 26.96], [1.61, 7.47, 24.74], [1.43, 9.27, 22.54], [3.04, 8.36, 21.3], [1.45, 7.49, 20.08]], "largest_force_eV_per_A": 0.061}, "notes_on_the_results": {"warnings": ["The joined cell has rearranged, moving an atom of N in Mo₂N by 1.3 Å, and another search could end elsewhere."]}, "run_times": ["structure search with the learned potential PET-MAD and D3 (204 atoms): 301 s on 16 vCPUs (Intel Xeon).", "r²SCAN+rVV10 relaxation of a slab in our DFT code, 5 runs (96 to 204 atoms): 52 to 1,107 s each on 16 vCPUs (Intel Xeon).", "r²SCAN+rVV10 single point of a slab in our DFT code, 2 runs (204 atoms): 223 to 318 s each on 60 vCPUs (AMD EPYC, Intel Xeon).", "r²SCAN+rVV10 single point of a slab in our DFT code, 3 runs (96 to 108 atoms): 36 to 161 s each on 16 vCPUs (Intel Xeon)."]}